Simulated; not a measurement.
{"formula": "Sr2Ni2Cu15", "space_group": "R-3m", "property": "optical response and colour of a metal", "method": {"name": "r²SCAN", "program": "dft", "known_error": "In our tests on 21 metals, its reflectance near 633 nm missed the measured one by 4 percentage points in the median, but by 19 to 28 in copper, TiN and AuAl₂, and in an earlier test by 38 in VN."}, "notes": ["The spectrum is that of independent particles, without local fields or spin–orbit coupling. The free electrons' damping isn't calculated, but taken as 0.1 eV. The transitions between bands are smeared by 0.1 eV, and their lifetimes, which would smooth peaks and dips, are left out.", "A reflectance is a flat surface's at normal incidence, and the colour is that of its mirror reflection in daylight. They and ε are means over polarisations. The film is free-standing and has that mean ε, and the sunlight is AM1.5G. The sphere is far smaller than the wavelength, and a value for a range is a mean over photon energy.", "r²SCAN puts the filled d bands of Cu too high, so any transitions from them begin too low, in a true metal by some tenths of an eV.", "The lowest plasmon is taken as the first energy at which ε₁ rises through zero with an ε₂ under 2, or under 5 if that zero is sharp. The strongest peak of energy loss can lie far higher."], "values": {"unscreened_plasma_energy_of_free_electrons_eV": 4.38, "least_unscreened_plasma_energy_over_polarisations_eV": 4.02, "polarisation_of_plasmon_and_onset": "along c", "lowest_plasmon_eV": 7.68, "interband_onset_eV": null, "reflectance_percent": {"450 nm": 58, "550 nm": 63, "633 nm": 65, "650 nm": 66}, "permittivity_at_633_nm": {"ε1": -10, "ε2": 16}, "interband_ε2": {"0.5 eV": 96, "0.75 eV": 47, "1 eV": 36, "1.25 eV": 29, "1.5 eV": 21, "2 eV": 15, "3 eV": 9.8, "5 eV": 4.2}, "plasmonic_quality_−ε1/ε2_at_633_nm": 0.63, "colour_CIELAB": {"L*": 83, "a*": 0, "b*": 4, "C*": 4}, "sunlight_absorbed_by_an_opaque_piece_percent": 31, "daylight_through_a_10_nm_film_percent": 29, "width_of_hyperbolic_range_eV": 0.0, "absorption_of_a_small_sphere_in_water_um2_per_um3": {"400 to 700 nm": 20, "700 to 1350 nm": 4.4}, "mean_interband_ε2_from_800_to_2500_nm": 40}, "structure": {"cell": {"a": 8.588, "c": 12.392}, "sites": [["Sr", "6c", 0, 0, 0.3411], ["Ni", "6c", 0, 0, 0.0944], ["Cu", "9d", 0.5, 0, 0.5], ["Cu", "18f", 0.284, 0, 0], ["Cu", "18h", 0.162, 0.838, 0.177]], "relaxed_in": "r²SCAN", "starting_structure": "a calculated one from the Alexandria database"}, "ground_state": {"method": "r²SCAN", "program": "dft", "energy_above_hull_meV_per_atom": 46, "magnetic_order": "none"}, "notes_on_the_results": {"notes": ["The free electrons' plasma energy is 4.38 eV (4.0 across c and 5.0 along c). The plasmon is given for light polarised along c, where the crystal conducts best. With the transitions between bands, the lowest plasmon lies at 7.68 eV, where that polarisation's ε₁ rises through zero and ε₂, with the free electrons' part, is 1.9. By axis, the lowest plasmons are: 7.71 eV across c and 7.68 eV along c.", "For light polarised along c, the ε₂ of the transitions between bands is already over 1 at 0.3 eV, the lowest energy that is looked at, so no onset is given. A clear window, in which it stays under 1 just above the plasmon, is looked for only where the plasmon lies under 5 eV.", "The absorption of a small sphere of it in water has no strong, clear peak between 0.5 and 5 eV, but rises to 109 μm² per μm³ by 5 eV. The sphere's plasmon needs ε₁ near −3.5 and a small ε₂."]}, "run_times": {"this_property": ["r²SCAN single point with independent-particle optics (19 atoms, 256 k-points, 274 bands, k·p interpolation between the k-points): 8.2 min on 4 vCPUs (Intel Xeon)."]}}